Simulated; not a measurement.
{"title": "On bare bixbyite Y₂O₃(111), Hhfac hands one hfac to one Y atom, while the rest of it bonds to an O atom", "sort": "barrier of a ligand's transfer to an oxide", "process": "A model of a step in thermal atomic layer etching. Materials and reagents are varied systematically, so this pair needn't be a known or workable etch.", "equation": "O* + Hhfac → O–H* + hfac*", "notation": "A star marks what is bound to the surface. Each gas is the one written molecule, though some would condense or form dimers, as those of Al and Ga do strongly. hfac is hexafluoroacetylacetonate.", "surface": "bare bixbyite Y₂O₃(111). The reacting atom is one of the top Y atoms, chosen for its low coordination. It starts with 5 O as neighbours. Only paths that hand the ligand to that atom were searched.", "series": [{"series": "On oxides, Hhfac hands one hfac to a metal atom, while the rest of it bonds to an O atom", "what_changes": "the surface", "here": "bare bixbyite Y₂O₃(111)"}, {"series": "On the (111) face of a bixbyite oxide, Hhfac hands one hfac to a metal atom, while the rest of it bonds to an O atom", "what_changes": "the compound", "here": "Y₂O₃"}, {"series": "On bare bixbyite Y₂O₃(111), HL hands one L to one Y atom, while the rest of it bonds to an O atom", "what_changes": "the ligand L", "here": "hfac"}], "method": {"slab": "The slab was cut from the bulk crystal, with 3 trilayers, of which the lowest is held. Its back is bare and relaxed. For this record DFT relaxed all but the 40 held atoms of the slab's 120 (Y₄₈O₇₂), in a periodic cell of 14.97 by 14.97 Å at 120° (1.94 nm²) that is 27.5 Å high.", "dft": "Plane-wave PAW DFT, with a cutoff of 570 eV (around which the plane waves fade out), the Γ point alone, Gaussian smearing of 0.02 eV and a dipole correction. Each gas is one molecule in a box, at the same cutoff. Structures were converged on r²SCAN+rVV10's own forces, to 0.03 eV/Å unless a doubt says otherwise, by our optimiser, in which a learned potential only chooses the next point. Each energy is then a single point with a search for lower electronic states, magnetic ones included. The values in HSE06-D3(BJ), rev-vdW-DF2, RPBE and ωB97M-V are such single points on r²SCAN+rVV10's structures, and not those methods' own minima or saddles. RPBE has no dispersion term, so can put a state that dispersion binds, as it does a large adsorbed molecule, far too high.", "search": "Paths were searched with the potential PET-MAD (PET-MAD-S 1.6, learned from r²SCAN without spin), with D3(BJ) added. From 16 choices of reacting atoms it relaxed 224 poses with the bonds half made, tried to climb from 32 of them to saddles, and drove the bonds from 20 other starts, and found 28 paths, repeats included. The choices were of these sorts: H goes to a bridging O of the same Y atom; H goes to a bridging O that isn't bonded to that Y atom. One of the lowest paths was then tried in DFT. A lower path, or another reaction altogether, may exist. Any barrier between the gas and the path's start wasn't searched for in DFT.", "warnings": "The optimiser's points go through the program's interface for dynamics, which can warn of a trajectory's energy whenever the search jumps to an unrelated structure. A real change of electronic state at a given structure shows against its single point, and is then listed as a doubt."}, "known_errors": ["This sort of step hasn't been checked against measurements on surfaces.", "A search with twice the effort and another seed led DFT to a highest saddle or a product over 0.1 eV lower in 8 of 28 repeated cases (by up to 1.19 eV), and to another sort of outcome in 3. On bare oxides alone, it found a lower one in 4 of 7. A finer k-mesh changed 14 cases' energies by 0.003 eV on average (0.4% of their mean size), and by at most 0.01.", "Molecules and crystals passed our check of the changes between like cases, against measured or tabulated enthalpies, which include the vibrations that these energies lack. r²SCAN+rVV10's mean errors, with their shares of the enthalpies' mean size, were 0.17 eV (5%) for 19 sublimations of halides, 0.10 eV (9%) for 13 gaseous dimers and adducts, 0.31 eV (33%) for 9 gas reactions that each exchange two to four F for Cl (half of it from InF₃ alone) and 0.33 eV (35%) for 4 reactions that form gaseous acetylacetonates. In the first two groups its values mostly lie above the enthalpies. On r²SCAN+rVV10's structures the four shares were 4, 8, 50 and 52% in HSE06-D3(BJ); 11, 10, 39 and 46% in rev-vdW-DF2; 43, 42, 41 and 53% in RPBE; 4, 5, 35 and 24% in ωB97M-V.", "Energies are electronic ones, extrapolated to no smearing, with no zero-point, thermal or entropy terms and no spin–orbit coupling. They hold for this slab and coverage, and the slab's size wasn't varied for this case."], "reacting_bonds": {"site_and_mechanism": "H goes to a bridging O of the same Y atom", "bonds_to_form": ["O134–Y106", "H121–O115"], "bonds_to_break": ["H121–O134"], "bonds_free_to_break_or_stay": ["O115–Y106"]}, "outcome": "No barrier was found along this path. DFT followed it downhill to the reacted state. It starts 0.24 eV below the reactants apart, with the gas's nearest atom 2.9 Å from one of the surface's.", "values": [{"quantity": "barrier from the path's start to its end", "definition": "No saddle was found, in r²SCAN+rVV10. The other methods didn't test that.", "eV": {"r²SCAN+rVV10": 0.0}}, {"quantity": "reaction energy", "definition": "The energy of the path's end less that of the reactants apart. It's negative where the step releases energy. The product is the minimum in which this path ends, and may not be the lowest.", "eV": {"r²SCAN+rVV10": -3.41, "HSE06-D3(BJ)": -3.33, "rev-vdW-DF2": -2.99, "RPBE": -1.92, "ωB97M-V": -3.52}, "agreement": "The slab's 4 methods with dispersion agree on the sign, and span 0.53 eV, or 16% of r²SCAN+rVV10's value. RPBE, without dispersion, has the same sign as r²SCAN+rVV10."}, {"quantity": "reaction energy to the lowest product found", "definition": "The same equation's energy, to a product that DFT relaxed from a given start, which came from a separate calculation of this gas's adsorption anywhere on this face. No path to that product is given. This case's series take this value. Its route or site: H goes to a bridging O that isn't bonded to that Y atom. In it Y106 is bonded to O115, O80, O109, O111 and O88; O118 is bonded to H121, Y103, Y100 and Y95; H121 is bonded to O118; O134 is bonded to C129 and Y97. In that product the ligand is mainly on another metal atom than the reacting one.", "eV": {"r²SCAN+rVV10": -3.97, "HSE06-D3(BJ)": -3.88, "rev-vdW-DF2": -3.48, "RPBE": -2.2, "ωB97M-V": -4.12}, "agreement": "The slab's 4 methods with dispersion agree on the sign, and span 0.64 eV, or 16% of r²SCAN+rVV10's value. RPBE, without dispersion, has the same sign as r²SCAN+rVV10."}, {"quantity": "reaction energy once the surface has settled", "definition": "The same equation's energy, with the surface after in the lowest form that a separate search found for the ligand on that atom. It was relaxed by DFT, at a cutoff of 570 eV throughout, and no path to it was calculated. This record's doubts don't cover that form. The surface's own O may have changed sites or bonds in it. r²SCAN+rVV10 chose that product, and in RPBE the path's own is lower.", "eV": {"r²SCAN+rVV10": -3.72, "rev-vdW-DF2": -3.17, "RPBE": -1.63, "HSE06-D3(BJ)": -3.53, "ωB97M-V": -3.88}, "agreement": "The slab's 4 methods with dispersion agree on the sign, and span 0.71 eV, or 19% of r²SCAN+rVV10's value. RPBE, without dispersion, has the same sign as r²SCAN+rVV10."}], "states": {"about": "All of these are r²SCAN+rVV10's, unless a key names another method. An atom's number is its place in the cell, and a bonded neighbour is any atom within about 1.3 times the sum of the covalent radii, which at a saddle can be a mere contact. Energies count from the surface before the step, with any arriving gas far away. Stiff vibrations are the harmonic ones above 1300 cm⁻¹, of the atoms around the reacting bonds alone. A slab's gap and edges are those of the whole thin slab at its k-points, surface states and underside included, so they aren't the material's own. Where a molecule has no bound empty level, its LUMO is a state of its box. The dipole is the whole cell's, and is positive where its positive end is on top.", "in_order": [{"state": "the surface before the step", "is": "a minimum", "lengths_Å": {"O115–Y106": 2.18}, "bonded_neighbours_Å": {"Y106": "O115 2.18, O80 2.20, O111 2.24, O109 2.24, O88 2.40", "O115": "Y106 2.18, Y103 2.23, Y98 2.23"}, "bader_charges_e": {"Y106": 2.19, "O115": -1.46}, "gap_eV": {"r²SCAN+rVV10": 3.51, "HSE06-D3(BJ)": 4.38}, "band_edges_from_the_vacuum_eV": {"r²SCAN+rVV10": {"highest_filled": -5.7, "lowest_empty": -2.19}, "HSE06-D3(BJ)": {"highest_filled": -6.37, "lowest_empty": -1.99}}, "dipole_e_Å": 0.0}, {"state": "the arriving gas", "is": "a molecule of C₅H₂O₂F₆", "lengths_Å": {"H121–O134": 1.01}, "stiff_vibrations_per_cm": [1419, 1541, 2887], "bonded_neighbours_Å": {"H121": "O134 1.01", "O134": "H121 1.01, C129 1.31"}, "bader_charges_e": {"H121": 0.65, "O134": -1.16}, "homo_lumo_gap_eV": {"r²SCAN+rVV10": 3.76, "HSE06-D3(BJ)": 4.67}}, {"state": "the path's start", "is": "no minimum, but the point from which DFT's free relaxation began, as the potential's search placed it", "energy_eV": -0.24, "lengths_Å": {"O134–Y106": 3.97, "H121–O115": 2.86, "H121–O134": 1.0, "O115–Y106": 2.19}}, {"state": "the path's end", "is": "a minimum", "energy_eV": -3.41, "lengths_Å": {"O134–Y106": 2.62, "H121–O115": 0.96, "H121–O134": 2.77, "O115–Y106": 2.38}, "stiff_vibrations_per_cm": [1588, 3796], "bonded_neighbours_Å": {"Y106": "O109 2.16, O80 2.21, O111 2.23, O88 2.33, O115 2.38, O134 2.62", "O115": "H121 0.96, Y98 2.38, Y106 2.38, Y103 2.45", "H121": "O115 0.96", "O134": "C129 1.25, Y106 2.62"}, "bader_charges_e": {"Y106": 2.22, "O115": -1.35, "H121": 0.56, "O134": -1.24, "sum over the atoms from the gas": -0.37}, "gap_eV": {"r²SCAN+rVV10": 1.96, "HSE06-D3(BJ)": 3.0}, "dipole_e_Å": 0.06, "other_bonds_since_the_reactants": "Y97–O122, Y97–F126 and Y103–O122 formed"}]}, "structures": {"about": "Positions in Å of the reacting groups and the atoms that hold them, with the vacuum along +z. The minima and saddles are r²SCAN+rVV10's. The slab is periodic in its plane, so two bonded atoms may be printed a cell apart.", "the path's start": "O80 9.29 3.36 11.06; O88 9.47 0.75 12.40; Y97 9.67 -3.43 12.78; Y98 13.34 3.10 13.00; Y103 11.57 0.18 13.15; Y106 9.37 2.99 13.24; O109 7.30 2.23 13.60; O111 9.39 5.20 13.59; O115 11.39 2.31 13.77; H121 11.59 2.41 16.63; O122 12.81 1.39 17.21; C123 12.84 1.72 18.39; C124 13.85 1.04 19.34; F125 13.19 0.34 20.28; F126 14.67 0.22 18.69; F127 14.59 1.97 19.97; C128 11.98 2.70 18.98; C129 11.05 3.30 18.19; C130 10.07 4.32 18.71; F131 10.30 4.61 20.00; F132 10.15 5.46 18.01; F133 8.81 3.87 18.61; O134 10.89 3.07 16.91; H135 12.05 2.95 20.03", "the path's end": "O80 9.28 3.39 11.08; O88 9.56 0.84 12.34; Y97 9.67 -3.38 12.87; Y98 13.43 3.11 12.92; Y103 11.47 0.04 13.27; Y106 9.25 2.97 13.24; O109 7.23 2.23 13.44; O111 9.38 5.17 13.61; O115 11.44 2.38 13.99; H121 11.50 2.68 14.91; O122 9.72 -1.56 14.64; C123 9.32 -1.65 15.83; C124 9.22 -3.09 16.36; F125 8.37 -3.23 17.38; F126 8.76 -3.90 15.35; F127 10.40 -3.56 16.73; C128 8.98 -0.61 16.70; C129 8.99 0.72 16.26; C130 8.62 1.83 17.26; F131 8.76 1.45 18.54; F132 9.39 2.91 17.06; F133 7.34 2.20 17.08; O134 9.22 1.11 15.10; H135 8.69 -0.84 17.71"}, "run_times": ["search for a molecule's low forms with the learned potential OrbMol-v2 (15 atoms): 82 s on 8 vCPUs (AMD EPYC).", "search for the step's paths with the learned potential PET-MAD and D3(BJ) (135 atoms): 4,471 s on 16 vCPUs (AMD EPYC).", "r²SCAN+rVV10 relaxation, with the learned potential PET-MAD choosing the steps, 9 runs (120 to 135 atoms): 65 to 425 s each on 16 vCPUs (AMD EPYC, AMD EPYC 9755, Intel Xeon).", "r²SCAN+rVV10 single point, with a search for lower electronic states, 11 runs (120 to 135 atoms): 198 to 621 s each on 16 vCPUs (AMD EPYC, AMD EPYC 9755, Intel Xeon).", "r²SCAN+rVV10 relaxation of a molecule in the DFT code, with the learned potential PET-MAD choosing the steps (15 atoms): 44 s on 8 vCPUs (AMD EPYC).", "r²SCAN+rVV10 single point of a molecule in the DFT code, with a search for lower electronic states (15 atoms): 38 s on 8 vCPUs (AMD EPYC).", "r²SCAN+rVV10 search for saddles and their ends in the DFT code, with the learned potential PET-MAD choosing the steps (135 atoms): 866 s on 16 vCPUs (Intel Xeon).", "rev-vdW-DF2 single point of a molecule in the DFT code, with a search for lower electronic states (15 atoms): 22 s on 8 vCPUs (AMD EPYC).", "RPBE single point of a molecule in the DFT code, with a search for lower electronic states (15 atoms): 12 s on 8 vCPUs (AMD EPYC).", "HSE06-D3(BJ) single point of a molecule in the DFT code, with a search for lower electronic states, 2 runs (15 atoms): 17 to 19 s each on one H200.", "ωB97M-V single point of a molecule in the DFT code, with a search for lower electronic states, 2 runs (15 atoms): 18 to 22 s each on one H200.", "rev-vdW-DF2 single point, with a search for lower electronic states, 4 runs (120 to 135 atoms): 73 to 187 s each on 16 vCPUs (AMD EPYC, AMD EPYC 9755, Intel Xeon 6975P-C).", "RPBE single point, with a search for lower electronic states, 4 runs (120 to 135 atoms): 57 to 126 s each on 16 vCPUs (AMD EPYC, AMD EPYC 9755, Intel Xeon).", "HSE06-D3(BJ) single point, with a search for lower electronic states, 2 runs (120 to 135 atoms): 18 to 22 s each on one H200.", "ωB97M-V single point, with a search for lower electronic states, 2 runs (120 to 135 atoms): 44 to 61 s each on one H200.", "HSE06-D3(BJ) single point, with a search for lower electronic states, 2 runs (135 atoms): 25 to 30 s each on one H100.", "ωB97M-V single point, with a search for lower electronic states, 2 runs (135 atoms): 69 to 77 s each on one H100.", "r²SCAN+rVV10 force constants by finite differences in the DFT code, 2 runs (120 to 135 atoms): 1,253 to 2,021 s each on 16 vCPUs (AMD EPYC 9755, Intel Xeon).", "r²SCAN+rVV10 force constants by finite differences in the DFT code (15 atoms): 98 s on 8 vCPUs (AMD EPYC).", "search for low forms with the learned potential PET-MAD and D3(BJ), 4 runs (122 to 135 atoms): 1,434 to 4,122 s each on 16 vCPUs (AMD EPYC, Intel Xeon).", "search for low forms with the learned potential PET-MAD and D3(BJ) (120 atoms): 2,345 s on 32 vCPUs (AMD EPYC).", "r²SCAN+rVV10 relaxation of a molecule in the DFT code, with the learned potential OrbMol-v2 choosing the steps (15 atoms): 27 s on 16 vCPUs (AMD EPYC).", "r²SCAN+rVV10 single point of a molecule in the DFT code, with a search for lower electronic states (15 atoms): 29 s on 16 vCPUs (AMD EPYC).", "rev-vdW-DF2 single point of a molecule in the DFT code, with a search for lower electronic states (15 atoms): 20 s on 16 vCPUs (AMD EPYC).", "RPBE single point of a molecule in the DFT code, with a search for lower electronic states (15 atoms): 13 s on 16 vCPUs (AMD EPYC)."]}